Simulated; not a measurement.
{"subject": "Diffusion of one Mn adatom on Ti(0001) under 1.5% of biaxial tension", "series": ["Adatoms on Ti(0001) under 1.5% of biaxial tension, in which the adatom changes", "Mn adatoms on Ti(0001), under strain, in which the biaxial strain changes"], "substrate": "The cell has Ti₆₄ and one adatom, in 11.78 × 11.78 Å at 60°, and is 22.2 Å high. It was cut from the hcp crystal (a = 2.901 Å in PBEsol, and r²SCAN+rVV10's c/a of 1.580), with close-packed rows along x, and its lowest 32 atoms are held. In PBEsol the slab's moments of over 0.3 μB are all parallel. The clean slab was relaxed in each semilocal method, also from one random shake, which found nothing lower by over 0.02 eV. No other reconstruction was tried, whatever the real face does.", "method": {"PBEsol": "Plane-wave PAW in the DFT code, with a cutoff of 420 eV (the middle of a smooth one), 3 × 3 k-points centred on Γ, Gaussian smearing of 0.15 eV extrapolated to zero, and a dipole correction. Spin is collinear, with a free moment. Each site and saddle is converged to 0.03 eV/Å on DFT's own forces, and each saddle's DFT curvature along its path is negative or nearly zero, unless a doubt says otherwise. Forces had an SCF tolerance of 1e-6 eV an atom, which is looser than the default. Each energy had the default, and the program's search for lower electronic states. In a magnetic slab that search keeps the order of the slab's moments.", "r²SCAN+rVV10": "Converged in the same way at its own lattice constant (+0.9%), with a cutoff of 510 eV. PBEsol's points didn't give its barriers, so it had a search of its own, from those paths.", "RPBE": "Converged in the same way at its own lattice constant (+2.3%), with a cutoff of 420 eV. PBEsol's points didn't give its barriers, so it had a search of its own, from those paths.", "search": "The learned potential PET-OMat-S v1.0.0, corrected to this case's 59 PBEsol points, proposed the structures. From 6 unlike places it found 3 sites and traced 4 paths between sites, and 6 exchanges with one surface atom, of which DFT followed the lowest if it came within about 0.6 eV of the hops. Every energy here is DFT's, but which sites a saddle joins, and the stability of each point in other directions, rest on that corrected potential.", "left_out": "The energies have no zero-point or thermal part, and no spin–orbit coupling. The cell is neutral, and the surface has no defects but those named."}, "known_errors": ["No measurement on a strained, capped, alloyed or partly covered metal was compared. Against 87 measured barriers on flat faces, mostly of metals, r²SCAN+rVV10's median error is 26% (0.08 eV), more often too high than too low, which misses our mark of 20%. Between cases that share an adatom or a substrate and differ by over 0.1 eV, it has the right order in 169 of 186 pairs, with a mean error of 47% of the mean difference. The measurements have errors too, and those of different laboratories sometimes differ severalfold. On the 67 that all three have, the median errors are 25% in r²SCAN+rVV10, 26% in PBEsol and 19% in RPBE.", "Against 26 measured adsorption energies of metal atoms, nearly all on metals, r²SCAN+rVV10's median error is 26% (0.53 eV; always guessing the measured median gives 15%), and it binds too strongly in 21. That misses our mark of 10%.", "A harder search from other starts, begun on another potential, was made for 24 random cases of this sort. It changed none of 31 barriers by over 0.03 eV, and 2 more had a value in only one of the searches. Rearranged structures are only met by chance, and it met one over 0.1 eV below the usual search's lowest in 1 of those cases. In one its lowest site was 1.6 eV (20%) higher.", "In 15 random cases on flat metals, two more layers with a finer k-mesh and more vacuum changed barriers by a mean of 0.01 eV (2% of their mean size) and at most 0.03 eV, and adsorption energies by a mean of 0.04 eV (1% or less of their mean size) and at most 0.14 eV. In 1 case the larger cell gave no barrier. In one more the two cells' lowest sites were unlike structures, 2.8 eV apart.", "In 11 random cases on flat metals, a wider cell changed barriers by a mean of 0.01 eV (3% of their mean size) and at most 0.07 eV, and adsorption energies by a mean of 0.04 eV (1% of their mean size) and at most 0.11 eV. In one more the two cells' lowest sites were unlike structures, 1.1 eV apart."], "meanings": "An adsorption energy is from the clean slab and the free atom, and is negative where the atom binds. A barrier for hopping is the highest saddle on the lowest route that was found from the adatom's lowest site to a copy of it, less that site's energy. A structure counts as rearranged, and not as a site, if an atom of the slab has left its place, or if the adatom lies over 2 Å below where it would touch the slab from above (by covalent radii). In an exchange the adatom takes a surface atom's place, and that atom becomes the adatom. Its barrier also counts from the lowest site.", "doubts": ["Some of these results are doubtful; see the notes after them."], "energies_eV": {"barrier for hopping, in the easiest direction": {"PBEsol": 0.175, "r²SCAN+rVV10": 0.056}, "barrier for exchange with a surface atom": {"PBEsol": 0.47}, "adsorption energy": {"PBEsol": -3.666, "r²SCAN+rVV10": -2.972, "RPBE": -2.752}, "energy after an exchange, from the adatom's lowest site": {"PBEsol": -0.988}}, "not_found": ["RPBE has no barrier for hopping in the easiest direction, as it didn't converge on a saddle at the top of the path."], "agreement_between_methods": ["The barrier for hopping spans 0.119 eV among these 2 methods, or 103% of their mean size.", "The adsorption energy spans 0.914 eV among these 3 methods, or 29% of their mean size.", "They agree on the sign of each energy that more than one of them gives."], "rates_per_second": {"about": "At 25, 100, 250 and 400 °C, for crossing one copy of that saddle from the site that its barrier counts from, by transition-state theory with no tunnelling or recrossing. Every method takes PBEsol's prefactors, which treat the adatom alone, on a held slab, as a quantum harmonic oscillator. The prefactors haven't been checked against measurements, and an error of 0.1 eV in a barrier changes a rate 49-fold at 25 °C and 5.6-fold at 400 °C.", "hopping, in the easiest direction": {"prefactor": "5.3e12, 5.2e12, 5.1e12, 5.1e12 (from vibrations of 2.4, 2.4 and 7.7 THz at the site, and 2.0 and 4.3 THz across the saddle)", "note": "The barrier is under 3 kT from 25 °C in r²SCAN+rVV10. The motion is then no longer by separate hops, and the rate is only a scale.", "PBEsol": "5.8e9, 2.2e10, 1.1e11, 2.5e11", "r²SCAN+rVV10": "6.0e11, 9.1e11, 1.5e12, 1.9e12", "fastest_over_slowest": "1.0e2, 40, 14, 7.8"}, "exchange with a surface atom": {"prefactor": "5.3e12, 5.2e12, 5.1e12, 5.1e12 (assumed to be that for hopping in the easiest direction, so these rates may be tenfold off or more)", "PBEsol": "6.0e4, 2.3e6, 1.5e8, 1.5e9"}}, "routes_in_PBEsol": {"barrier for hopping, in the easiest direction": "Routes of this height span the whole plane. On the corrected potential one of them has 3 moves, of 0.7, 1.8 and 0.7 Å, and advances by (1.5, 2.5) Å.", "barrier for exchange with a surface atom": "On the corrected potential the Ti atom that is pushed out ends 1.9 Å from where the adatom was."}, "sites_and_saddles_in_PBEsol": {"lowest site": {"place": "an fcc hollow (above no atom of the second layer)", "nearest_neighbours_A": "3 Ti at 2.22", "height_over_the_clean_slab's_outermost_atom_A": 1.41, "most_displaced_atom_of_the_slab": "Ti, by 0.17 Å", "adatom's_Hirshfeld_moment_muB_along_the_top_layer's": -0.07, "change_in_the_work_function_eV": -0.11, "atoms_around_the_adatom_A": "Mn 0.00 0.00 0.00; Ti 0.00 -1.63 -1.50; Ti 1.41 0.82 -1.50; Ti -1.42 0.82 -1.50; Ti 2.82 -1.63 -1.31; Ti 0.00 3.26 -1.31; Ti -2.82 -1.63 -1.31; Ti 1.50 -0.87 -3.64; Ti -1.51 -0.87 -3.64; Ti -0.01 1.74 -3.64"}, "saddle of the hop": {"energy_over_the_lowest_site_eV": 0.175, "place": "0.3 Å from an hcp hollow (above an atom of the second layer)", "nearest_neighbours_A": "1 Ti at 2.46, 1 Ti at 2.63, 1 Ti at 2.64", "height_over_the_clean_slab's_outermost_atom_A": 1.87, "most_displaced_atom_of_the_slab": "Ti, by 0.19 Å", "adatom's_Hirshfeld_moment_muB_along_the_top_layer's": -3.79, "change_in_the_work_function_eV": -0.24, "adatom's_rough_share_of_the_motion_along_the_path": 0.8, "atoms_around_the_adatom_A": "Mn 0.00 0.00 0.00; Ti 1.15 -0.68 -2.06; Ti -0.30 1.79 -1.90; Ti -1.71 -0.66 -1.90; Ti 2.60 1.81 -1.75; Ti -0.28 -3.19 -1.75; Ti -0.36 0.19 -4.12; Ti -3.26 1.86 -1.82"}, "saddle of the exchange": {"energy_over_the_lowest_site_eV": 0.47, "nearest_neighbours_A": "1 Ti at 1.99, 1 Ti at 2.20", "height_over_the_clean_slab's_outermost_atom_A": 0.68, "most_displaced_atom_of_the_slab": "Ti, by 0.62 Å", "adatom's_Hirshfeld_moment_muB_along_the_top_layer's": 0.48, "change_in_the_work_function_eV": 0.03, "adatom's_rough_share_of_the_motion_along_the_path": 0.56, "atoms_around_the_adatom_A": "Mn 0.00 0.00 0.00; Ti -1.03 -1.67 -0.36; Ti 0.94 1.77 -0.91; Ti -2.07 1.10 -0.63; Ti 1.98 -1.32 -0.53; Ti 0.53 -0.45 -2.63; Ti -2.30 -0.61 -2.75; Ti -0.85 2.17 -2.86; Ti -0.90 3.81 -0.65; Ti 3.72 1.26 -0.63; Ti 0.75 -3.96 -0.71; Ti -3.88 -1.37 -0.63; Ti -0.74 -3.04 -2.80"}, "end of the exchange": {"energy_over_the_lowest_site_eV": -0.988, "nearest_neighbours_A": "1 Ti at 1.93", "height_over_the_clean_slab's_outermost_atom_A": -0.27, "most_displaced_atom_of_the_slab": "Ti, by 1.60 Å, with its neighbours 1 Mn at 1.93 Å", "place": "in the place of the atom that it pushed out", "adatom's_Hirshfeld_moment_muB_along_the_top_layer's": 0.02, "change_in_the_work_function_eV": -0.3, "atoms_around_the_adatom_A": "Mn 0.00 0.00 0.00; Ti -0.55 -0.31 1.83; Ti 1.26 0.76 -1.89; Ti 1.11 -2.41 0.27; Ti -0.29 -1.78 -1.99; Ti -1.54 2.19 0.27; Ti -1.70 0.68 -1.99; Ti 2.74 -0.06 0.35; Ti 1.30 2.44 0.34; Ti -2.96 -0.15 0.20; Ti -1.64 -2.48 0.20; Ti 2.70 -1.76 -1.81; Ti -0.20 3.27 -1.82; Ti -3.26 -1.86 -1.89"}, "other site 1": {"energy_over_the_lowest_site_eV": 0.04, "place": "a bridge", "nearest_neighbours_A": "2 Ti at 2.36, 1 Ti at 2.73", "height_over_the_clean_slab's_outermost_atom_A": 1.65, "most_displaced_atom_of_the_slab": "Ti, by 0.24 Å", "adatom's_Hirshfeld_moment_muB_along_the_top_layer's": -2.95, "change_in_the_work_function_eV": -0.18, "atoms_around_the_adatom_A": "Mn 0.00 0.00 0.00; Ti 0.60 -1.39 -1.81; Ti -0.91 1.22 -1.81; Ti 1.93 1.11 -1.58; Ti -2.17 -1.25 -1.54; Ti -0.90 -0.52 -3.89; Ti 0.62 3.70 -1.60; Ti 3.52 -1.31 -1.60"}}, "in_the_other_searches": {"r²SCAN+rVV10": {"lowest site": {"place": "the site atop an atom", "nearest_neighbours_A": "1 Ti at 2.36", "size_of_the_adatom's_moment_muB": 4.69}, "saddle of the easiest hop": {"place": "0.3 Å from a bridge", "nearest_neighbours_A": "1 Ti at 2.51, 1 Ti at 2.67", "size_of_the_adatom's_moment_muB": 4.33}}, "RPBE": {"lowest site": {"place": "a bridge", "nearest_neighbours_A": "1 Ti at 2.54, 1 Ti at 2.55, 1 Ti at 2.98", "size_of_the_adatom's_moment_muB": 3.76}}}, "clean_surface": {"work_function_eV": {"PBEsol": 4.42, "r²SCAN+rVV10": 4.02, "RPBE": 3.94}, "top_layer's_d_band_centre_from_the_Fermi_level_eV": {"PBEsol": {"Ti": 1.02}}, "largest_Hirshfeld_moment_of_an_atom_muB": {"PBEsol": 0.86, "r²SCAN+rVV10": 1.74, "RPBE": 1.25}}, "free_atom": {"moment_muB": {"PBEsol": 5.0, "r²SCAN+rVV10": 5.0, "RPBE": 5.0}}, "notes_on_the_results": {"doubts": ["The search in r²SCAN+rVV10 ended with a site or path that DFT hadn't converged and that might change a barrier.", "The search met a structure in which the atom has gone beneath the surface, or displaced or reacted with its atoms, and which is 0.31 eV lower in RPBE. So any barriers are those of a metastable adatom, and the barrier to that structure, which wasn't calculated, may be lower.", "The separate search in r²SCAN+rVV10 gave a lower barrier for hopping in the easiest direction. Its saddle isn't quite PBEsol's, so the difference may be a missed path's, and not the functional's.", "The methods give the adatom unlike spins at its lowest site, with 0.1 μB in PBEsol, 4.7 μB in r²SCAN+rVV10 and 3.8 μB in RPBE."]}, "run_times": ["r²SCAN+rVV10 relaxation of a bulk metal in the DFT code (2 atoms): 12 s on 8 vCPUs (AMD EPYC).", "r²SCAN+rVV10 relaxation of a clean slab (64 atoms): 1,852 s on 16 vCPUs (AMD EPYC).", "PBEsol relaxation of a bulk metal in the DFT code (2 atoms): 9 s on 8 vCPUs (AMD EPYC).", "PBEsol relaxation of a clean slab, 2 runs (64 atoms): 82 to 551 s each on 16 vCPUs (Intel Xeon).", "search for sites and paths on the learned potential PET-OMat-S v1.0.0 (65 atoms): 127 s on 8 vCPUs (Intel Xeon).", "PBEsol single points that steer the search in the DFT code, 5 runs (65 atoms): 18 to 47 s each on one H100.", "search for sites and paths on the learned potential PET-OMat-S v1.0.0, corrected to the DFT points so far, 20 runs (65 atoms): 80 to 923 s each on 8 vCPUs (AMD EPYC, Intel Xeon).", "PBEsol points that settle a minimum, and its search for lower states, in the DFT code, 4 runs (65 atoms): 62 to 123 s each on one H100.", "PBEsol points that settle a saddle, and its search for lower states, in the DFT code, 5 runs (65 atoms): 62 to 191 s each on one H100.", "PBEsol single point of a clean slab, with the search for lower states, in the DFT code (64 atoms): 774 s on 16 vCPUs (Intel Xeon).", "PBEsol states of a free atom in the DFT code (1 atoms): 10 s on 8 vCPUs (AMD EPYC).", "PBEsol single points for the adatom's vibrations in the DFT code, 2 runs (65 atoms): 30 to 34 s each on one H100.", "r²SCAN+rVV10 single point of a clean slab, with the search for lower states, in the DFT code (64 atoms): 26 s on one H100.", "r²SCAN+rVV10 states of a free atom in the DFT code (1 atoms): 39 s on 8 vCPUs (AMD EPYC).", "r²SCAN+rVV10 points that settle a minimum, and its search for lower states, in the DFT code, 9 runs (65 atoms): 43 to 133 s each on one H100.", "r²SCAN+rVV10 points that settle a saddle, and its search for lower states, in the DFT code, 14 runs (65 atoms): 62 to 329 s each on one H100.", "r²SCAN+rVV10 single points that steer the search in the DFT code, 3 runs (65 atoms): 22 to 29 s each on one H100.", "RPBE relaxation of a bulk metal in the DFT code (2 atoms): 9 s on 8 vCPUs (AMD EPYC).", "RPBE relaxation of a clean slab, 2 runs (64 atoms): 195 to 760 s each on 16 vCPUs (Intel Xeon, Intel Xeon Platinum 8488C).", "RPBE single point of a clean slab, with the search for lower states, in the DFT code (64 atoms): 773 s on 16 vCPUs (AMD EPYC).", "RPBE states of a free atom in the DFT code (1 atoms): 13 s on 8 vCPUs (AMD EPYC).", "RPBE points that settle a minimum, and its search for lower states, in the DFT code, 5 runs (65 atoms): 41 to 123 s each on one H100.", "RPBE points that settle a saddle, and its search for lower states, in the DFT code, 8 runs (65 atoms): 63 to 212 s each on one H100.", "RPBE single points that steer the search in the DFT code, 2 runs (65 atoms): 16 to 26 s each on one H100."]}